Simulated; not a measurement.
{"formula": "Hf2N2S", "space_group": "P-3m1", "property": "point defect", "of": {"defect": "O on N's site"}, "method": {"name": "r²SCAN supercell at one k-point, searched from several starting structures in PBEsol, relaxed in VASP, given its energies by single points in our DFT code, corrected for its size, and set against HSE06's band edges", "program": "VASP 6.6.1 for the supercells' structures, with our DFT code for their energies, our DFT code for the band edges and the permittivity, and pydefect 0.10.1 for the correction", "known_error": "Twenty donors' levels were 0.15 eV from measured ones on average, but the seven deeper than 0.1 eV were 0.4 off and the worst 1.4; formation energies were 0.5 eV off for Schottky and Frenkel pairs, nearly all in halides, and a like calculation of neutral oxygen vacancies was 0.8 eV off. All those tests but the oxygen vacancies' had VASP's energies for the supercells, and not our DFT code's. The cells weren't relaxed again in our DFT code, which would usually change the energies only slightly."}, "notes": ["Charges from +1 to −1 were calculated, in a supercell of 60 atoms whose images lie 9.6 Å apart. There, at one mean-value k-point, away from Γ, VASP relaxed ten defect structures with PBEsol, and then, with r²SCAN, the best at each charge that the defect held. A relaxation stops, often at its first step in the second functional, once it is predicted to gain under 4 meV more in the first or 8 meV in the second, and that gain is counted. One that runs out of steps may have up to 50 meV left. The size correction (after Kumagai and Oba) uses a static permittivity of 21 to 25 by axis.", "Only the nearest neighbours are listed, so longer bonds may be left out.", "The remaining notes are on the crystal's structure and ground state.", "A real form can lie above another if it is made at high pressure or temperature. DFT can also misrank two forms, as r²SCAN puts rutile above anatase, and hcp Co above bcc.", "The gap in r²SCAN is typically 20 to 30% too narrow, by our tests."], "caution": "Some of these results are doubtful; see the notes after them.", "structure": {"cell": {"a": 3.579, "c": 6.418}, "sites": [["Hf", "2d", "1/3", "2/3", 0.2966], ["N", "2d", "1/3", "2/3", 0.6342], ["S", "1a", 0, 0, 0]], "relaxed_in": "r²SCAN", "starting_structure": "a calculated one from the Materials Project"}, "values": {"host_band_gap_eV": 1.76, "stable_charges": [1, 0], "further_charges_may_be_stable": true, "transition_levels": [{"charges": "+1/0", "above_valence_band_eV": 1.75, "below_conduction_band_eV": 0.01, "kind": "shallow donor"}], "formation_energy_with_fermi_level_at_valence_band_top_eV": {"+1": -1.47, "0": 0.28}, "formation_energy_with_fermi_level_in_mid_gap_eV": -0.59, "growth_for_these_energies": {"favours_the_defect": "most", "chemical_potentials_from_elements_at_0_K_eV": {"O": -5.05, "N": -2.61}, "in_equilibrium_with": ["solid HfO₂ from the Materials Project", "solid HfS from the Materials Project"]}}, "ground_state": {"method": "r²SCAN", "program": "our DFT code", "energy_above_hull_meV_per_atom": 15, "magnetic_order": "none"}, "notes_on_the_results": {"notes": ["Aligned by the mean electrostatic potential, HSE06's valence-band top lies 0.36 eV below r²SCAN's, and its conduction-band bottom 0.21 eV above r²SCAN's, whose gap is 1.20 eV with the supercell's settings. These values leave out spin–orbit coupling, which hardly changes the ground state's gap. Unless it is said below, a deep level stays put while those edges move, so its depth changes by that edge's shift.", "The formation energies and levels are from single points in our DFT code with r²SCAN, at the same k-point, on the structures that VASP relaxed: the perfect cell's and the defect's at a charge of +1. The elements' energies are our DFT code's too, as the chemical potentials are. The structures, the spins, the orbitals that decide which states count and the band masses are VASP's. So are r²SCAN's own gap and band edges above.", "The level (+1/0) is shallow: no deeper state of its electron was found by a search that began in PBEsol, and a hydrogen-like model with a calculated band mass of 0.44 free-electron masses binds it by roughly 0.012 eV.", "At a charge of +1, it has 4 Hf at 2.15 to 2.28 Å, where N had 4 Hf at 2.11 to 2.17 Å.", "At a charge of −1 the extra electrons spread widely from each of the search's usual starting structures that settled in PBEsol, whose conduction band lies too low. So four distorted starting structures were relaxed again at a k-point where that band lies 0.19 eV higher. None gave a settled structure with those electrons localised in the gap. A DX centre isn't ruled out.", "N₂ and O₂ are taken as no richer than at 1000 K and 1 bar, and all else is at 0 K. With the Fermi level less than 1.47 eV above the valence-band top its energy is below zero, so it would form until it had pushed the Fermi level back.", "The remaining notes are on the crystal's structure and ground state.", "The crystal lies 15 meV per atom above another structure of this formula, one built by analogy with a form of Zr₂N₂S, in space group P6_3/mmc."]}, "run_times": {"this_property": ["Our DFT code, r²SCAN single point (5 atoms, 196 k-points): 5 s on 4 vCPUs (AMD EPYC).", "Our DFT code, HSE06 single point (5 atoms, 243 k-points): 13 s on 16 vCPUs (AMD EPYC).", "Our DFT code, r²SCAN single point with band energies (5 atoms, 320 k-points, bands at 4 k-points): 5 s on 4 vCPUs (AMD EPYC).", "Our DFT code, r²SCAN DFPT Γ-point phonons, permittivity and Born charges with their ground state (5 atoms, 243 k-points, further k-points of its own for the field's response): 32 s on 4 vCPUs (AMD EPYC).", "pydefect, finite-size charge corrections, 9 runs: 2 to 3 s each on 4 vCPUs (AMD EPYC), summing to 19 s.", "Our DFT code, r²SCAN single point, 2 runs (60 atoms, 1 k-point): 54 s and 59 s (charged cell) on 4 vCPUs (Intel Xeon).", "Its runs, timed or not, include those on the perfect crystal, and any on an element, but not those behind its hull of competing phases."]}}